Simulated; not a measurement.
{"formula": "V2Pt", "space_group": "Fmmm", "property": "relaxed structure and formation energy", "method": {"name": "r²SCAN", "program": "dft", "known_error": "On magnetic metals in our tests, it missed measured formation enthalpies by 0.08 eV per atom and volumes by 2% on average. Its competing phases and elements may have used any of our builds. Put on one zero, their energies agreed within 0.13 meV per atom in nine of ten, but about one magnetic run in fifty ended in another state."}, "notes": ["The values with spin–orbit coupling rest on a further run, with no atom moved and the spins started along c. All the others leave it out.", "The hull is built from a list of measured and predicted phases of these elements, in the same method. Most of those were relaxed by a learned potential and then loosely by DFT, which in a few left the potential's cell as it was.", "In our tests the cohesive energies of 22 transition metals missed by 0.4 eV per atom on average, and a compound carries its elements' errors in proportion.", "The states at the Fermi level are averaged over about 0.1 eV.", "The formation energy is relative to bcc V and fcc Pt."], "caution": "Some of these results are doubtful; see the notes after them.", "values": {"formation_energy_eV_per_atom": -0.384, "energy_above_hull_meV_per_atom": 169, "cohesive_energy_eV_per_atom": 5.39, "band_gap_eV": 0.0, "states_at_fermi_level_per_eV_per_atom": 1.03, "unenhanced_sommerfeld_coefficient_mJ_per_K2_per_mol_of_atoms": 2.43, "density_g_per_cm3": 11.69, "volume_Å3_per_atom": 14.07, "magnetic_order": "antiferromagnetic", "kind_of_order_is_decided_in_this_method": false, "net_moment_μB_per_formula_unit": 0.0, "formation_energy_with_spin_orbit_eV_per_atom": -0.382, "band_gap_with_spin_orbit_eV": 0.0, "states_at_fermi_level_with_spin_orbit_per_eV_per_atom": 1.05, "dimensions_of_bonding": 3, "is_polar": false, "nearest_neighbours_Å": {"Pt–Pt": 2.66, "V–V": 2.66}, "neighbours": {"V": "8 V (4 at 2.66, 2 at 2.74 and 2 at 2.79 Å) and 4 Pt (2 at 2.70 and 2 at 2.75 Å) [cuboctahedron]", "Pt": "4 Pt at 2.66 Å and 8 V (4 at 2.70 and 4 at 2.75 Å) [cuboctahedron]"}, "lowest_mixture_of_other_formulas": [{"formula": "V3Pt", "space_group": "Pm-3n", "share_of_atoms": 0.667, "formation_energy_eV_per_atom": -0.492, "structure_is_from": "the Materials Project"}, {"formula": "VPt", "space_group": "Pmma", "share_of_atoms": 0.333, "formation_energy_eV_per_atom": -0.678, "structure_is_from": "the Materials Project"}], "energy_above_that_mixture_meV_per_atom": 169}, "structure": {"cell": {"a": 3.696, "b": 3.829, "c": 11.926}, "sites": [["V", "8i", 0, 0, 0.3349], ["Pt", "4a", 0, 0, 0]], "relaxed_in": "r²SCAN", "before_relaxation": {"source": "a guess, made by putting other elements into a structure that a learned potential had relaxed, and scaling its cell", "space_group": "Fmmm", "cell": {"a": 3.218, "b": 4.172, "c": 12.29}, "sites": [["V", "8i", 0, 0, 0.3285], ["Pt", "4a", 0, 0, 0]]}}, "notes_on_the_results": {"notes": ["DFT reaches this structure both by itself and after a learned potential has taken the relaxation's first steps. No distortion of lower symmetry was looked for, except any that an order of spins or orbitals brings, so the crystal may be unstable against one.", "The crystal's relaxation moved far from the starting structure.", "Another structure of this formula, one built by analogy with a form of Nb₂Pt, in space group P4_2/mnm, lies 67 meV per atom below the crystal. That structure has a formation energy of −0.452 eV per atom and 14.2 Å³ per atom, and is listed with 30 atoms in its primitive cell. On its own mesh of k-points, that structure's gap is zero in r²SCAN.", "The magnetic order is undecided, since the lowest states are too close to rank with confidence. DFT often gives a metal weak moments that the real one lacks, so this one's may not be real."]}, "run_times": {"relaxation_and_ground_state": ["The learned potential PET-OMat, first guess at the structure, which DFT may not use (3 atoms): 10 s on 4 vCPUs (Intel Xeon).", "r²SCAN single point, 18 runs: from 6 s (3 atoms, 243 k-points, spin-polarised) to 25 s (6 atoms, 512 k-points, spin-polarised, light settings) on 4 vCPUs (AMD EPYC), summing to 4.7 min.", "r²SCAN single point, 3 runs (6 atoms, spin-polarised): from 20 s to 22 s (both of those: 576 k-points, light settings) on 16 vCPUs (AMD EPYC), summing to 62 s.", "r²SCAN relaxation, 6 runs (3 atoms): from 9 s (400 k-points, 4 steps) to 28 s (1,125 k-points, spin-polarised, 8 steps) on 4 vCPUs (AMD EPYC), summing to 96 s.", "r²SCAN relaxation, 6 runs: from 14 s (6 atoms, 484 k-points, spin-polarised, 3 steps) to 71 s (6 atoms, 2,700 k-points, spin-polarised, 6 steps) on 16 vCPUs (AMD EPYC), summing to 2.9 min.", "r²SCAN single point with band energies (6 atoms, 2,700 k-points, bands at 415 k-points, spin-polarised): 25 s on 16 vCPUs (AMD EPYC).", "r²SCAN single point with density of states (6 atoms, 256 k-points, 2,048-point k-mesh for the density of states, spin-polarised): 12 s on 16 vCPUs (AMD EPYC).", "r²SCAN+SOC single point with density of states (6 atoms, 256 k-points, 2,048-point k-mesh for the density of states): 33 s on 16 vCPUs (AMD EPYC).", "Together these used 1.8 vCPU-hours."]}}